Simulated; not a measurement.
{"formula": "V5Cr4Al", "space_group": "P4/mmm", "property": "magnetic ground state among collinear orders", "method": {"name": "r²SCAN", "program": "dft", "known_error": "On metals of V to Ni other than oxides and halides in our tests, it told rightly whether a magnet has a net moment or is an antiferromagnet in 82 of 96, made strong magnets' net moments 14% too large on average, and gave moments to 13 of 22 that have no magnetic order. Its competing phases and elements may have used any of our builds. Put on one zero, their energies agreed within 0.13 meV per atom in nine of ten, but about one magnetic run in fifty ended in another state."}, "notes": ["The moments are spins alone, and a site's is that within a sphere whose radius is about 0.4 of its atom's shortest bond.", "A label such as V1 counts that element's sites, in the structure's order.", "r²SCAN puts the magnetic metals Cr, Fe and Co too low in energy beside many of their compounds, so one that has been made can seem unstable, most of all where that element is among its competing phases.", "Plain r²SCAN's moments in the antiferromagnetic metals that we tested were about right where the measured ones are large, but 1 to 2 μB too high where those are about 2 μB or less. Plain r²SCAN also gives moments, small or large, to many metals that have no magnetic order."], "caution": "Some of these results are doubtful; see the notes after them.", "structure": {"cell": {"a": 2.991, "c": 14.665}, "sites": [["V", "1a", 0, 0, 0], ["V", "2g", 0, 0, 0.197], ["V", "2g", 0, 0, 0.3881], ["Cr", "2h", 0.5, 0.5, 0.0995], ["Cr", "2h", 0.5, 0.5, 0.2997], ["Al", "1d", 0.5, 0.5, 0.5]], "relaxed_in": "r²SCAN", "starting_structure": "a calculated one from the Alexandria database"}, "values": {"magnetic_order": "antiferromagnetic", "kind_of_order_is_decided_in_this_method": true, "net_moment_μB_per_formula_unit": 0.0, "site_moments_μB": {"V1": [1.07, -1.07], "V2": [1.02, -1.02], "V3": [1.24, -1.24], "Cr1": [1.7, -1.7], "Cr2": [1.43, -1.43]}, "list_of_orders": [{"order": "the ground state's order (spins opposed in all of the Cr2–V3 pairs at 2.47 Å, all of the Cr1–V2 pairs at 2.55 Å, all of the Cr1–V1 pairs at 2.56 Å, all of the Cr2–V2 pairs at 2.58 Å and all of the V3–V3 pairs at 3.28 Å)", "energy_meV_per_magnetic_atom": -4.4}, {"order": "Cr opposed to V (spins opposed in all of the Cr2–V3 pairs at 2.47 Å, all of the Cr1–V2 pairs at 2.55 Å, all of the Cr1–V1 pairs at 2.56 Å, all of the Cr2–V2 pairs at 2.58 Å and none of the V3–V3 pairs at 3.28 Å)", "energy_meV_per_magnetic_atom": 0}, {"order": "spins opposed in all of the Cr2–V3 pairs at 2.47 Å, all of the Cr1–V2 pairs at 2.55 Å, all of the Cr1–V1 pairs at 2.56 Å, half of the Cr2–V2 pairs at 2.58 Å and all of the V3–V3 pairs at 3.28 Å (0.4 to 1.7 μB on Cr)", "energy_meV_per_magnetic_atom": 0.7}]}, "ground_state": {"method": "r²SCAN", "program": "dft", "energy_above_hull_meV_per_atom": 77}, "notes_on_the_results": {"notes": ["By their coarse meshes of k-points, the list's energies can be several meV off.", "Spins are opposed in all of the Cr2–V3 pairs at 2.48 Å and in all of the Cr1–V2 pairs at 2.55 Å. The spins form alternating (001) layers, 1.3 to 3.3 Å apart.", "This is the lowest state found from 82 collinear starts. The list's distances and energies, per V or Cr atom, are from rougher runs with fewer k-points, on the structure relaxed from parallel spins. With the two compared states relaxed and with the full k-points, this state lies 5.1 meV per V or Cr atom below the state that parallel spins led to. Some spins of a parallel start turned over by themselves, so there is no relaxed parallel state to compare with. The list leaves out further states, from +0.9 up."]}}